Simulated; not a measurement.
{"formula": "Ge3N4", "space_group": "Fd-3m", "property": "orbital make-up of the electronic states", "method": {"name": "r²SCAN, with Löwdin's projections of the states", "program": "our DFT code", "known_error": "In our tests on 61 crystals, our DFT code and VASP agreed within 0.05 eV on a centre and 1 point on a share nine times in ten, but another choice of orbitals often changes a share by 10 to 60% of itself, and typically moves a centre by 0.1 eV, or by 0.3 for an early metal's d and 0.7 for a metal's p."}, "notes": ["Our DFT code projects the states on free atoms' orbitals, made orthogonal by Löwdin's method, and our own script averages over energy, so counts and shares are approximate.", "A shell's centre is the mean energy of the middle 80% of its filled states, over all its element's atoms, and its marks are the means around their 10% and 90% points. Its count includes its share of the bonds, so a formally empty shell has one too.", "What a shell has below the lowest energy that is counted, as in the 2s bands of N, O and F, is left out, so its count can be short.", "Energies are from the valence-band top, and states are counted down to −12 eV, or −17 for Ge 4s. A shell may have gaps between its marks, so its centre is a mean and needn't be a level. Weight in a distant band can pull a mark far out, and the centre too.", "The shares of the highest filled and the lowest empty state are means over any states that are degenerate with them. Those within 0.3 eV can differ, since a flatter band nearby can outweigh that state.", "The rest of the states lies in shells that aren't named, such as most elements' outer s, or in no orbital, as between the atoms.", "The remaining notes are on the crystal's structure and ground state.", "The gap in r²SCAN is typically 20 to 30% too narrow, by our tests."], "caution": "The crystal's structure or ground state is in some doubt; see the notes after the results.", "values": {"filled_shells": {"Ge 4s": {"electrons_per_atom": 0.8, "centre_eV": -8.83, "lower_mark_eV": -15.4, "upper_mark_eV": -4.5}, "Ge 4p": {"electrons_per_atom": 1.2, "centre_eV": -4.31, "lower_mark_eV": -7.2, "upper_mark_eV": -1.7}, "N 2p": {"electrons_per_atom": 4.3, "centre_eV": -3.24, "lower_mark_eV": -7.7, "upper_mark_eV": -0.5}}, "shares_within_0.3_eV_of_the_valence_band_top_percent": {"N 2p": 97, "Ge 4p": 1, "the rest": 3}, "shares_within_0.3_eV_of_the_conduction_band_bottom_percent": {"Ge 4s": 34, "Ge 4p": 31, "N 2p": 17, "the rest": 18}, "shares_of_the_highest_filled_state_percent": {"N 2p": 97, "Ge 4p": 1, "the rest": 2}, "shares_of_the_lowest_empty_state_percent": {"Ge 4s": 33, "Ge 4p": 32, "N 2p": 19, "the rest": 16}}, "structure": {"origin_choice": 2, "cell": {"a": 8.215}, "sites": [["Ge", "8a", 0.125, 0.125, 0.125], ["Ge", "16d", 0.5, 0.5, 0.5], ["N", "32e", 0.2581, 0.2581, 0.2581]], "relaxed_in": "r²SCAN", "starting_structure": "a calculated one from the Materials Project"}, "ground_state": {"method": "r²SCAN", "program": "our DFT code", "energy_above_hull_meV_per_atom": 108, "magnetic_order": "none"}, "notes_on_the_results": {"notes": ["The remaining notes are on the crystal's structure and ground state.", "The crystal lies 108 meV per atom above another structure of this formula, one from the Materials Project in space group P31c."]}, "run_times": {"this_property": ["Our DFT code, r²SCAN single point with density of states (14 atoms, 6×6×6 k-mesh, 12×12×12 k-mesh for the density of states): 8 s on 16 vCPUs (AMD EPYC)."]}}